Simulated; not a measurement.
{"material": "amorphous SiO₂/largely crystalline HfO₂ with an oxide layer of Mg", "family": "dipole layers between amorphous silica and largely crystalline hafnia", "design": {"dopant": "Mg", "codopant": null, "share": 50}, "added_cations_1e14_per_cm2": {"Mg": 7.26}, "method": "Learned potentials made this structure. NEP89 quenched the two films, and PET-MAD relaxed them, and then, with every mass set to 25 u, melted the middle of the stack at 5000 K, held it at 3200 K for 4.5 ps, cooled it to 1400 K in 9 ps and then to 100 K, and relaxed it. r²SCAN at 500 eV (PAW, Γ point, dipole correction) then relaxed it for up to 12 steps, towards 0.12 eV/Å. Atoms tagged 0 stayed where the potentials put them, and those tagged 2 moved as one body. A threshold shift is the vacuum step of a blank, which is the same stack with a layer of HfO₂, less this stack's.", "check_against_measurements": "This method missed its check: for six elements, differences between mean shifts were 0.32 V off, where 0.25 was allowed and predicting no change gives 0.44. That supports a large change's direction, and not its size. The other quantities are unchecked.", "limits": "There is no silicon channel, gate metal or fixed charge, and the layer was put at the interface by hand. The potentials have no explicit long-range electrostatics. PET-MAD's energies favour large dipoles more than r²SCAN's do, so it probably exaggerates differences between layers. The slab's free faces can set its gap.", "note": "This is one small glass. Its step scatters by about 0.8 V from glass to glass, so only the mean of many is a prediction. A state's shares are as the DFT code divides it among the atoms, and another division would give other shares.", "caution": "Some of these results are doubtful; see the notes after them.", "zero_of_the_shifts": "The blank only adds HfO₂ to HfO₂, which should shift nothing, yet its vacuum step lies 0.26 ± 0.05 V from that of the stack with no layer, for an unknown cause. So the zero of these shifts is unsure by about that much, and those from the blank were mostly more negative than the measured ones.", "threshold_shift_of_all_cells_V": {"mean": -0.404, "standard_error": 0.085, "cells": 128, "mean_from_the_stack_with_no_layer": -0.139}, "r2SCAN": {"vacuum_step_hafnia_less_silica_eV": -1.581, "slab_gap_eV": 4.083, "highest_filled_state_shares": {"O": 0.94, "Si": 0.04, "Hf": 0.0, "Mg": 0.02}, "lowest_empty_state_shares": {"O": 0.45, "Si": 0.01, "Hf": 0.45, "Mg": 0.08}, "threshold_shift_V": 0.847, "largest_force_left_eV_per_angstrom": 0.074, "dopants": {"Mg": {"effective_coordination_number": 4.15, "oxygen_bond_angstrom": 1.991, "share_of_its_oxygens_on_Si": 0.76, "share_of_its_oxygens_on_Hf": 0.44}}, "Si_O_Si_bridges": 38, "oxygens_on_one_Si": 19, "O_O_bonds": 0}, "structure_from_the_learned_potentials": {"cell_angstrom": [10.5, 10.5, 28.0], "elements": "O O Si O O O O O O O Si O O O Si Si O O Si Si O O Si Si O O Si O Si Si O Si Si Si Si Si O Si Si O Si O Si O O O O O Si O O O O O O Si O O O O O O O Si O O Si O O O O O O Hf Hf Hf O O O Hf O O O O O Hf O O O Hf Hf Hf O O O Hf O O O O O Hf O O O O O O O Hf O O O O Hf O Hf O O Hf Hf O O O Hf O O O O O Hf O Hf Hf Hf Hf O Hf O O O Hf O Hf O Mg O Mg O O O O O O Mg Mg Mg Mg Mg Mg", "tags": "1010001011010010111101101000001110001111111110101111000010000010000101112211222121112211111212222121121221212212111112122111222222211112111222211111111111111111", "positions_angstrom": [[7.616, 7.776, 12.525], [10.096, 2.97, 6.118], [1.867, 9.987, 11.328], [10.276, 7.886, 8.241], [8.275, 9.634, 7.598], [0.673, 5.413, 7.359], [8.321, 4.846, 10.459], [6.567, 9.819, 5.453], [1.158, 6.395, 9.813], [6.083, 1.886, 12.496], [7.968, 6.648, 6.467], [8.376, 7.078, 15.204], [10.433, 0.871, 7.662], [6.603, 4.826, 8.459], [4.789, 9.164, 15.318], [10.237, 1.318, 6.108], [3.601, 5.953, 14.523], [4.78, 4.274, 12.873], [5.204, 3.084, 11.863], [1.544, 5.18, 10.799], [8.426, 7.992, 5.611], [3.642, 2.465, 11.36], [7.535, 5.667, 15.345], [3.906, 7.888, 8.017], [3.586, 10.039, 11.345], [9.047, 0.356, 5.483], [1.273, 0.52, 8.493], [5.052, 3.951, 6.637], [8.095, 9.594, 5.985], [8.754, 8.41, 8.549], [5.967, 3.668, 10.618], [4.51, 8.699, 10.982], [3.104, 2.809, 9.688], [2.573, 0.771, 5.953], [4.541, 2.48, 7.088], [5.128, 10.182, 6.118], [6.005, 9.399, 11.108], [2.569, 1.93, 12.826], [7.611, 8.964, 11.447], [8.386, 10.32, 15.365], [6.765, 5.023, 10.041], [4.304, 7.65, 12.158], [4.805, 4.908, 14.378], [2.728, 4.345, 9.946], [1.949, 5.679, 12.271], [2.347, 10.496, 7.389], [8.986, 2.287, 10.717], [4.578, 6.407, 7.868], [9.43, 3.686, 10.149], [0.31, 4.141, 10.893], [6.121, 6.315, 10.636], [1.578, 0.946, 12.04], [7.896, 7.128, 8.036], [5.435, 1.147, 6.8], [3.135, 2.264, 6.292], [9.962, 4.317, 7.08], [8.103, 10.201, 12.357], [4.354, 2.448, 8.694], [2.32, 7.533, 7.778], [6.473, 6.124, 6.11], [8.878, 5.3, 6.357], [1.109, 0.936, 5.273], [4.1, 8.386, 9.5], [0.96, 6.769, 8.253], [9.624, 3.639, 8.527], [4.681, 8.892, 7.003], [5.628, 5.337, 7.26], [1.866, 1.915, 9.197], [3.78, 10.468, 5.194], [8.444, 8.77, 10.08], [4.543, 2.13, 17.305], [1.256, 10.04, 9.789], [5.758, 5.563, 20.796], [7.013, 2.061, 22.377], [8.424, 3.836, 17.309], [6.005, 2.112, 18.673], [8.481, 5.565, 20.982], [5.759, 2.062, 20.795], [5.721, 0.312, 22.752], [3.022, 7.183, 16.337], [5.719, 7.318, 22.751], [2.037, 1.871, 16.991], [4.09, 5.682, 17.277], [10.151, 7.348, 19.246], [0.466, 3.814, 22.743], [9.597, 7.314, 21.27], [5.839, 9.423, 14.135], [2.533, 9.022, 17.431], [4.586, 3.824, 19.12], [3.291, 0.385, 17.67], [8.629, 0.428, 17.12], [7.015, 9.06, 22.377], [7.057, 10.435, 18.291], [3.233, 2.064, 20.991], [5.761, 9.059, 20.793], [9.595, 3.814, 21.269], [0.467, 0.313, 22.744], [7.069, 3.892, 18.842], [8.483, 9.063, 20.983], [1.82, 3.878, 18.728], [5.126, 8.231, 16.642], [4.345, 7.316, 21.281], [10.097, 9.05, 17.018], [8.162, 7.312, 22.8], [2.907, 3.814, 22.803], [7.072, 7.247, 18.71], [5.719, 3.816, 22.752], [4.705, 3.731, 15.434], [8.16, 3.814, 22.795], [1.758, 9.062, 22.377], [9.699, 5.538, 17.184], [0.465, 7.314, 22.744], [6.897, 5.367, 16.82], [9.774, 3.742, 19.073], [5.781, 5.657, 18.627], [7.343, 2.107, 17.06], [0.666, 2.054, 18.658], [0.509, 5.558, 20.787], [8.427, 4.33, 15.21], [1.759, 5.561, 22.376], [7.014, 5.564, 22.376], [1.396, 6.9, 17.572], [4.645, 0.273, 19.14], [1.809, 0.37, 19.059], [9.596, 0.314, 21.271], [3.231, 9.066, 20.991], [2.906, 0.314, 22.806], [3.231, 5.565, 20.99], [0.506, 2.062, 20.789], [8.162, 0.312, 22.798], [4.347, 0.314, 21.282], [9.847, 0.341, 18.974], [10.192, 7.22, 16.175], [0.766, 9.044, 18.664], [5.923, 8.767, 18.667], [4.347, 3.816, 21.28], [4.461, 0.091, 15.988], [3.301, 3.814, 17.3], [4.541, 7.322, 19.217], [0.508, 9.059, 20.789], [8.479, 2.063, 20.983], [1.76, 2.063, 22.375], [2.905, 7.314, 22.804], [0.493, 5.487, 18.738], [6.235, 5.771, 14.293], [0.931, 2.696, 15.572], [3.406, 8.505, 14.784], [5.14, 0.135, 12.699], [1.84, 4.371, 16.016], [1.723, 2.978, 13.7], [3.793, 1.325, 13.665], [1.418, 8.751, 12.161], [1.222, 6.954, 14.96], [9.942, 2.222, 16.905], [7.974, 1.534, 12.016], [1.834, 5.003, 14.122], [2.534, 7.509, 13.122], [4.872, 1.83, 15.293], [7.823, 9.03, 14.086], [6.014, 6.712, 12.456]]}, "structure_after_r2SCAN": {"cell_angstrom": [10.5, 10.5, 28.0], "elements": "O O Si O O O O O O O Si O O O Si Si O O Si Si O O Si Si O O Si O Si Si O Si Si Si Si Si O Si Si O Si O Si O O O O O Si O O O O O O Si O O O O O O O Si O O Si O O O O O O Hf Hf Hf O O O Hf O O O O O Hf O O O Hf Hf Hf O O O Hf O O O O O Hf O O O O O O O Hf O O O O Hf O Hf O O Hf Hf O O O Hf O O O O O Hf O Hf Hf Hf Hf O Hf O O O Hf O Hf O Mg O Mg O O O O O O Mg Mg Mg Mg Mg Mg", "tags": "1010001011010010111101101000001110001111111110101111000010000010000101112211222121112211111212222121121221212212111112122111222222211112111222211111111111111111", "positions_angstrom": [[7.595, 7.702, 12.49], [10.096, 2.97, 6.118], [1.858, 9.94, 11.31], [10.276, 7.886, 8.241], [8.275, 9.634, 7.598], [0.673, 5.413, 7.359], [8.3, 4.784, 10.478], [6.567, 9.819, 5.453], [1.153, 6.377, 9.808], [6.07, 1.813, 12.452], [7.968, 6.648, 6.467], [8.359, 6.959, 15.158], [10.433, 0.871, 7.662], [6.603, 4.826, 8.459], [4.74, 9.055, 15.272], [10.237, 1.318, 6.108], [3.577, 5.852, 14.509], [4.757, 4.189, 12.853], [5.189, 3.017, 11.836], [1.533, 5.155, 10.784], [8.426, 7.992, 5.611], [3.625, 2.414, 11.338], [7.506, 5.562, 15.301], [3.906, 7.888, 8.017], [3.574, 9.996, 11.341], [9.047, 0.356, 5.483], [1.273, 0.52, 8.493], [5.052, 3.951, 6.637], [8.095, 9.594, 5.985], [8.754, 8.41, 8.549], [5.955, 3.61, 10.599], [4.491, 8.651, 10.979], [3.098, 2.795, 9.678], [2.573, 0.771, 5.953], [4.541, 2.48, 7.088], [5.128, 10.182, 6.118], [5.988, 9.342, 11.109], [2.567, 1.872, 12.794], [7.595, 8.91, 11.44], [8.263, 10.164, 15.382], [6.75, 4.972, 10.044], [4.27, 7.596, 12.141], [4.778, 4.812, 14.358], [2.728, 4.327, 9.948], [1.936, 5.639, 12.257], [2.347, 10.496, 7.389], [9.016, 2.231, 10.683], [4.578, 6.407, 7.868], [9.43, 3.65, 10.143], [0.301, 4.119, 10.885], [6.089, 6.254, 10.641], [1.566, 0.89, 12.032], [7.896, 7.128, 8.036], [5.435, 1.147, 6.8], [3.135, 2.264, 6.292], [9.962, 4.317, 7.08], [8.074, 10.143, 12.36], [4.354, 2.448, 8.694], [2.32, 7.533, 7.778], [6.473, 6.124, 6.11], [8.878, 5.3, 6.357], [1.109, 0.936, 5.273], [4.085, 8.391, 9.492], [0.96, 6.769, 8.253], [9.624, 3.639, 8.527], [4.681, 8.892, 7.003], [5.628, 5.337, 7.26], [1.856, 1.914, 9.192], [3.78, 10.468, 5.194], [8.437, 8.762, 10.077], [4.507, 2.01, 17.265], [1.258, 10.024, 9.773], [5.722, 5.435, 20.733], [6.977, 1.933, 22.314], [8.377, 3.712, 17.246], [5.974, 1.966, 18.614], [8.445, 5.437, 20.92], [5.722, 1.933, 20.732], [5.685, 0.184, 22.689], [2.988, 7.067, 16.307], [5.683, 7.19, 22.689], [2.004, 1.766, 16.934], [4.06, 5.569, 17.235], [10.1, 7.222, 19.178], [0.43, 3.685, 22.681], [9.561, 7.185, 21.207], [5.782, 9.311, 14.082], [2.491, 8.908, 17.379], [4.539, 3.706, 19.068], [3.238, 0.27, 17.611], [8.589, 0.311, 17.094], [6.979, 8.932, 22.314], [7.018, 10.352, 18.299], [3.197, 1.936, 20.929], [5.725, 8.93, 20.731], [9.559, 3.685, 21.206], [0.431, 0.184, 22.682], [7.024, 3.766, 18.773], [8.447, 8.934, 20.921], [1.774, 3.75, 18.682], [5.096, 8.121, 16.589], [4.309, 7.188, 21.219], [10.067, 8.946, 16.963], [8.126, 7.183, 22.737], [2.871, 3.685, 22.741], [7.028, 7.141, 18.666], [5.683, 3.687, 22.69], [4.7, 3.627, 15.409], [8.124, 3.685, 22.733], [1.722, 8.934, 22.314], [9.675, 5.406, 17.108], [0.429, 7.185, 22.682], [6.876, 5.274, 16.779], [9.725, 3.619, 19.009], [5.755, 5.541, 18.572], [7.295, 1.984, 16.996], [0.63, 1.938, 18.599], [0.473, 5.429, 20.725], [8.363, 4.203, 15.149], [1.723, 5.433, 22.313], [6.978, 5.435, 22.314], [1.356, 6.787, 17.529], [4.593, 0.143, 19.078], [1.77, 0.259, 19.007], [9.56, 0.186, 21.208], [3.194, 8.938, 20.928], [2.87, 0.186, 22.744], [3.195, 5.437, 20.927], [0.47, 1.933, 20.727], [8.126, 0.184, 22.736], [4.311, 0.186, 21.22], [9.81, 0.215, 18.932], [10.167, 7.109, 16.126], [0.723, 8.924, 18.608], [5.881, 8.656, 18.611], [4.311, 3.687, 21.217], [4.432, -0.014, 15.939], [3.272, 3.702, 17.262], [4.499, 7.21, 19.152], [0.472, 8.93, 20.726], [8.443, 1.934, 20.92], [1.724, 1.934, 22.313], [2.869, 7.185, 22.742], [0.451, 5.359, 18.67], [6.199, 5.687, 14.269], [0.906, 2.614, 15.524], [3.354, 8.402, 14.757], [5.122, 0.072, 12.675], [1.808, 4.287, 15.99], [1.725, 2.927, 13.659], [3.786, 1.264, 13.638], [1.406, 8.699, 12.129], [1.184, 6.853, 14.912], [9.9, 2.093, 16.848], [7.944, 1.457, 11.921], [1.798, 4.936, 14.089], [2.493, 7.445, 13.098], [4.885, 1.727, 15.268], [7.76, 8.922, 14.064], [5.976, 6.664, 12.454]]}, "notes_on_the_results": {"known_limit": "The melt's height was fixed by an assumed volume for each oxide, mostly near its crystal's, so the added thickness largely repeats that input, and says little about which volumes suit a glass. Also, the blank's own HfO₂ opens about two Si–O–Si bridges a cell, and leaves about four more oxygens on one Si, so a gain in bridges against the blank needn't mean that a layer makes any. "}, "run_times": ["melt and quench of 2 cells with the learned potential PET-MAD, 64 runs (160 atoms): 1,959 to 4,689 s each on 4 vCPUs (AMD EPYC, Intel Xeon).", "r²SCAN relaxation, 128 runs (160 atoms): 95 to 532 s each on 16 vCPUs (AMD EPYC, Intel Xeon).", "HSE06 single point, 4 runs (160 atoms): 400 to 609 s each on 16 vCPUs (AMD EPYC, Intel Xeon)."]}